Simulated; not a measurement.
{"formula": "Ho2Be2SiO7", "space_group": "P-42_1m", "property": "piezoelectric response", "method": {"name": "r²SCAN, from the Berry phases and stresses of strained cells, the Born charges and the vibrations at Γ, at 0 K", "program": "our DFT code", "known_error": "In our tests of r²SCAN on three crystals like wurtzite, d₃₃ was 2 to 20% from the measured one, and a soft crystal's coefficients, or those whose electrons' and atoms' parts largely cancel, can be much further off; none of those tests used our PAW files with 4f in the core."}, "notes": ["The coefficients are the independent ones of one domain, in Voigt's notation, with x along a and y in the plane of a and b. e is for a held strain, and d for a free crystal. Both change sign in the inverted crystal.", "The remaining notes are on the crystal's structure and ground state.", "Ho is calculated as trivalent, with its 4f electrons held in the core, so their moment and levels are left out. Its PAW file is pslibrary's, regenerated with an added f projector that was set by agreement with VASP.", "The gap in r²SCAN is usually too narrow, but the 4f levels that are left out, above all Pr's and Tb's, can really lie inside a wide gap, and make the real one narrower still."], "values": {"largest_longitudinal_e_C_per_m2": 0.57, "largest_longitudinal_d_pC_per_N": 3.1, "largest_shear_d_pC_per_N": 6.5, "size_of_hydrostatic_d_pC_per_N": 0.0, "largest_longitudinal_g_mV_m_per_N": 32.3, "largest_thickness_coupling_k2_percent": 1.1, "largest_shear_thickness_coupling_k2_percent": 3.4, "largest_clamped_film_e31f_C_per_m2": 0.63, "largest_harvesting_figure_GPa": 4.1, "e_C_per_m2": {"e14": 0.56, "e36": 0.38}, "d_pC_per_N": {"d14": 6.5, "d36": 3.2}, "elastic_constants_GPa": {"C11": 330, "C12": 129, "C13": 95.7, "C33": 308, "C44": 85.1, "C66": 116}}, "structure": {"cell": {"a": 7.25, "c": 4.73}, "sites": [["Ho", "4e", 0.1586, 0.6586, 0.4923], ["Be", "4e", 0.3628, 0.8628, 0.0415], ["Si", "2a", 0, 0, 0], ["O", "2c", 0, 0.5, 0.8172], ["O", "4e", 0.3585, 0.8585, 0.7079], ["O", "8f", 0.0818, 0.1623, 0.7984]], "relaxed_in": "r²SCAN", "starting_structure": "a measured one from the Crystallography Open Database"}, "ground_state": {"method": "r²SCAN", "program": "our DFT code", "energy_above_hull_meV_per_atom": 0, "magnetic_order_without_4f_moments": "none"}, "notes_on_the_results": {"notes": ["The longitudinal e is largest in size along (x, y, z) = (0.58, 0.58, 0.58), at +0.57 C/m². Of that, +0.07 comes from the electrons with the atoms held, and +0.50 from the atoms' shifts, to which the vibration at 181 cm⁻¹ (53% O, 27% Ho and 14% Si, by kinetic energy) gives +0.33.", "A plate's most nearly longitudinal thickness vibration has a coupling k² of up to 1.1%, with the plate's normal along (x, y, z) = (0.55, 0.55, 0.63). Along it, the static permittivity with the cell held is 10.5, and the stiffness against stretching is 302 GPa. A shear thickness vibration's k² is up to 3.4%, with the normal along the lattice's [110]. Its motion is along (x, y, z) = (0.00, 0.00, 1.00), with an e of 0.56 C/m² in size and a stiffness at zero field of 85.1 GPa. The static permittivity along that normal is 11.6.", "In a film that its substrate holds in the plane, the transverse coefficient e₃₁,f, which is the charge on its faces for a stretch in the plane, is up to 0.63 C/m² in size, with the film's normal along (x, y, z) = (0.41, 0.80, 0.44). With that normal, e₃₁,f is −0.63 C/m² for a stretch along (x, y, z) = (−0.65, −0.08, 0.76), against −0.12 for one across that. Of the −0.63, −0.06 comes from the electrons with the atoms held, and −0.57 from the atoms' shifts, to which the vibration at 181 cm⁻¹ (53% O, 27% Ho and 14% Si, by kinetic energy) gives −0.47. The harvesting figure e₃₁,f²/ε is up to 4.1 GPa, with the normal along (x, y, z) = (0.42, 0.78, 0.46), where the film's relative permittivity is 11.2.", "In size, the largest longitudinal d is 3.1 pC/N, along (x, y, z) = (0.58, 0.58, 0.58). The largest voltage coefficient g of a plate with electrodes on its faces, which is d over the free crystal's permittivity, both along its normal, is 32.3 mV m/N, along (x, y, z) = (0.56, 0.56, 0.61). The largest shear coefficient of any cut is 6.5 pC/N in size, with the field along a, and the shear in the plane normal to the field. The crystal isn't polar, so an equal pressure on all sides gives no polarisation."]}, "run_times": {"this_property": ["Our DFT code, r²SCAN DFPT Γ-point phonons, permittivity and Born charges with their ground state (24 atoms, 48 k-points): 5.8 min on 16 vCPUs (Intel Xeon).", "Our DFT code, r²SCAN single point with Berry-phase polarisation, 3 runs (24 atoms, 96 k-points): 43 to 50 s each on 4 vCPUs (Intel Xeon), summing to 2.4 min.", "Our DFT code, r²SCAN single point with Berry-phase polarisation, 2 runs (24 atoms, 96 k-points): 11 to 15 s each on 16 vCPUs.", "Together these used 1.8 vCPU-hours."]}}